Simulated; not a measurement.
{"formula": "Rb3KCd2H8", "space_group": "P-3m1", "property": "electric field gradients and quadrupole couplings", "method": {"name": "r²SCAN", "program": "dft", "known_error": "In our tests on 74 crystals, 83 quadrupole couplings of various elements lay typically 10% from the measured ones, and within 25% four times in five, though small ones can be far off."}, "notes": ["The gradients are for atoms at rest. Vzz is the tensor's principal value of largest size. A coupling is the size of eQVzz/h, for the isotope's tabulated quadrupole moment Q (Stone, IAEA, INDC(NDS)-0833, 2021). A site's number counts its element's sites in the structure's order.", "Our tests had no ²H.", "The remaining notes are on the crystal's structure and ground state.", "The gap in r²SCAN is typically 20 to 30% too narrow, by our tests."], "values": {"sites": {"Rb1": {"Vzz_1e21_V_per_m2": -0.73, "asymmetry": 0.0, "isotope": "87Rb", "quadrupole_coupling_size_MHz": 2.37, "highest_NQR_line_MHz": 1.18}, "Rb2": {"Vzz_1e21_V_per_m2": -0.84, "asymmetry": 0.0, "isotope": "87Rb", "quadrupole_coupling_size_MHz": 2.71, "highest_NQR_line_MHz": 1.35}, "K": {"Vzz_1e21_V_per_m2": -1.21, "asymmetry": 0.0, "Vzz_axis": "along c", "isotope": "39K", "quadrupole_coupling_size_MHz": 1.76, "highest_NQR_line_MHz": 0.882}, "Cd": {"Vzz_1e21_V_per_m2": -6.93, "asymmetry": 0.0}, "H1": {"Vzz_1e21_V_per_m2": 0.79, "asymmetry": 0.0, "isotope": "2H", "quadrupole_coupling_size_MHz": 0.054, "highest_NQR_line_MHz": 0.041}, "H2": {"Vzz_1e21_V_per_m2": 0.6, "asymmetry": 0.03, "isotope": "2H", "quadrupole_coupling_size_MHz": 0.042, "highest_NQR_line_MHz": 0.032}}}, "structure": {"cell": {"a": 6.36, "c": 8.262}, "sites": [["Rb", "1a", 0, 0, 0], ["Rb", "2d", "1/3", "2/3", 0.3254], ["K", "1b", 0, 0, 0.5], ["Cd", "2d", "1/3", "2/3", 0.7837], ["H", "2d", "1/3", "2/3", -0.0013], ["H", "6i", 0.1793, 0.8207, 0.6974]], "relaxed_in": "r²SCAN", "starting_structure": "a calculated one from the Alexandria database"}, "ground_state": {"method": "r²SCAN", "program": "dft", "energy_above_hull_meV_per_atom": 22, "magnetic_order": "none"}, "run_times": {"this_property": ["r²SCAN single point with electric field gradients (14 atoms, 144 k-points): 19 s on 4 vCPUs (Intel Xeon)."]}}